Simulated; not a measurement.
{"series": "Scattering at Co(0001), with adsorbed oxygen", "what_changes": "its amount", "about": "These values are gathered from the members' own records, and the series may have further members that aren't given here. A pair of members is compared in the methods that have both. The methods disagree on it if two put it in opposite orders, each by more than any stated margin, and it's otherwise too close to tell if one is within that margin. Signs are counted likewise. A percentage is null where the mean size is within the margin. Agreement between methods doesn't show that they're right.", "quantities": [{"quantity": "drift_lost", "methods_and_checks": ["Plane-wave PAW DFT in the DFT code gave the probabilities with which the face reflects each Bloch state at the Fermi level of a half-infinite crystal into each other one. Boltzmann's equation then gave what that costs a current along the face, with the crystal's own band velocities and one mean free path for all states. Nothing is fitted. Structures were relaxed in r²SCAN (with rVV10 under a sheet), in cells about 1 nm wide, but for steps and ordered layers. A learned potential first relaxed any defects and roughness, and annealed or melted any cover that was laid at random, which may have ordered. All methods share those structures. Faces and their endings were chosen by their geometry, and not by their energies. drift_lost is 0 for a face that keeps every electron's velocity along it, and 1 for a diffuse one, and it passes 1 where electrons are turned back. One minus it is the specularity that gives a thick film the same resistivity under Fuchs' boundary condition on this crystal's own Fermi surface. That isn't the one that the free-electron formula would fit, nor the share that keeps its wavevector. The added resistivity times the thickness is for one such face on a film that is much thicker than the mean free path, and doesn't depend on that path. Both are means over the current's directions in the face, unless one is named. A point defect's cross-section is the rise in drift_lost over the flat bare face's, times the area for each defect. The atoms are frozen. Left out are roughness on scales beyond the cell, any conduction by surface states or by a covering layer itself, collisions while an electron lingers at the face, and a thin film's own quantised bands. This method missed its lab check. The main method differed from 14 measured rises in resistivity of thin single-crystal films, of 6 elemental metals, by a factor of 1.8 on average (all too low), with a guessed roughness or cover and the other face diffuse. In the one magnet it was over fourfold too low. It differed from 12 measured effects of covering or roughening a face by a factor of 2.0 on average, and on differences between one metal's covers did hardly better than predicting none. Nearly all of those measurements are from one laboratory. No compound has a firm check. Earlier calculations of scattering at faces missed too. For adsorbates in eight small cells, a cutoff of 570 eV, a thicker slab and a denser self-consistent mesh each moved drift_lost by at most 1.5%, four times the summed k-points by at most 3% (but one bare face's by 7%), and a deeper and finer relaxation by at most 6%. Cells 1.5 times as wide moved it by at most 3% for four rough faces and by +13% for an oxidised one, and raised four lone adsorbates' cross-sections by 0 to 23%. A smearing of 0.2 eV can itself change a face's reflections. Quantum wave packets, in tight-binding models fitted to DFT, were run on wide unrelaxed films 4 to 10 nm thick, with a lifetime of 15 fs. Their rise over the bulk's resistivity was the following multiple of this model's for the same finite film: 1.07 to 1.4 for rough Cu(111) and Cu(100), 1.4 to 1.6 for rough Rh(111), 1.6 to 2.4 for rough Mo(100), 0.8 to 0.9 for flat Cu(111), 1.2 to 1.3 for flat Rh(111), and 1.6 to 1.9 for flat Mo(100). On flat Cu(100) they gave a rise of 2 to 4%, where this model gives under 0.5%."], "members": [{"member": "flat and bare"}, {"member": "one adsorbed O in the cell"}, {"member": "about 4 O atoms on each nm², laid at random and annealed"}, {"member": "about 8 O atoms on each nm², laid at random and annealed"}, {"member": "about 16 O atoms on each nm², laid at random and annealed"}]}]}